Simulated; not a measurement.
{"formula": "BaZnF4", "space_group": "Cmc2_1", "property": "relaxed structure and ground state", "method": {"name": "LAK", "program": "VASP 6.6.1", "in_general": "The crystal is relaxed with density functional theory in VASP, a plane-wave PAW code, using LAK, a meta-GGA functional, with spin. DFT starts from a learned potential's guess (PET-MAD or PET-OMat) where that lies near the starting structure, and from the starting structure too where the guess goes far. A few collinear magnetic orders are tried wherever a moment survives, and the relaxation keeps the starting symmetry unless such an order lowers it. All this is at 0 K, for perfectly ordered crystals, without zero-point energy, spin–orbit coupling, a Hubbard U or long-range dispersion forces. VASP gives the energies, forces and stresses, and our own optimiser moves the atoms and the cell, with the stress corrected for the finite cutoff."}, "structure": {"cell": {"a": 4.239, "b": 14.497, "c": 5.872}, "sites": [["Ba", "4a", 0, 0.146, 0], ["Zn", "4a", 0, 0.4118, 0.0361], ["F", "4a", 0, 0.0764, 0.5469], ["F", "4a", 0, 0.3009, 0.2395], ["F", "4a", 0, 0.3299, 0.7672], ["F", "4a", 0, 0.4716, 0.3604]], "relaxed_in": "LAK", "starting_structure": "a measured one from the Crystallography Open Database", "before_relaxation": {"space_group": "Cmc2_1", "cell": {"a": 4.204, "b": 14.573, "c": 5.848}, "sites": [["Ba", "4a", 0, 0.1474, 0], ["Zn", "4a", 0, 0.413, 0.037], ["F", "4a", 0, 0.0807, 0.5455], ["F", "4a", 0, 0.3022, 0.2374], ["F", "4a", 0, 0.3336, 0.7662], ["F", "4a", 0, 0.4712, 0.3626]]}}, "values": {"volume_Å3_per_atom": 15.04, "density_g_per_cm3": 5.13, "formation_energy_eV_per_atom": -3.545, "band_gap_eV": 5.39, "least_direct_gap_eV": 5.39, "magnetic_order": "none"}, "measured": ["Measured at 290 K: a = 4.204 Å, b = 14.573 Å and c = 5.848 Å (Posse et al., Acta Crystallographica B, 2009; COD 2104455). The relaxed volume is 0.7% larger. In the measured cell, the relaxed fractional coordinates put every atom within 0.07 Å of its measured place."], "notes_on_the_results": {"notes": ["Relaxed BaZnF₄: space group Cmc2_1, 12 atoms in the primitive cell, 15.04 Å³ per atom, 5.13 g/cm³", "Neighbours: Ba has 11 F at 2.65 to 3.37 Å [2 more F at 3.92 Å]. Zn has 6 F at 1.98 to 2.13 Å [ZnF₆ octahedron, angles 78 to 97°]. F1 has 2 Zn at 2.13 Å (170° apart) and 3 Ba (1 at 2.85, 1 at 3.24 and 1 at 3.37 Å). F2 has 1 Zn at 2.00 Å and 3 Ba (1 at 2.65 and 2 at 2.72 Å). F3 has 1 Zn at 1.98 Å and 3 Ba (2 at 2.66 and 1 at 3.00 Å). F4 has 2 Zn at 1.98 and 2.09 Å (146° apart) and 2 Ba at 2.84 Å. The shortest Ba–Zn distance is 3.55 Å and Zn–Zn 3.89 Å.", "Formation energy: −3.545 eV per atom, from bcc Ba (space group Im-3m), hcp Zn (space group P6_3/mmc) and F₂ molecules.", "Magnetism: no moments survive from a start with parallel spins.", "Band gap (LAK): 5.39 eV, direct, at Γ. The valence bands are as high at a point near k = (0.35, 0, 0), to within 0.01 eV. Here k is in the reciprocal axes of the conventional cell."]}, "run_times": {"this_calculation": ["VASP, LAK single point, 2 runs (12 atoms): 3.4 min (36 k-points, spin-polarised, light settings) and 5.0 min (135 k-points) on 4 vCPUs (AMD EPYC).", "The learned potential PET-OMat, finite-difference Hessian to precondition DFT's relaxation (12 atoms): 11 s on 4 vCPUs (Intel Xeon).", "VASP, LAK relaxation (12 atoms, 36 k-points, 5 steps): 14 min on 4 vCPUs (AMD EPYC).", "VASP, LAK single point with band energies (12 atoms, 48 k-points, bands at 109 k-points): 15 min on 4 vCPUs (AMD EPYC).", "Together these used 2.5 vCPU-hours."]}}